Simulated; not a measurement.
{"formula": "Mn2CoGa", "space_group": "Imm2", "property": "pair of antisites", "of": {"defect": "Co and Ga on each other's sites", "charge": 0}, "method": {"name": "r²SCAN supercell, relaxed in a fixed cell", "program": "dft", "known_error": "It wasn't checked against measurement; in our tests larger cells changed it by up to 0.52 eV, and may change it by more where the two atoms aren't neighbours or leave their sites."}, "notes": ["Those differ slightly, which adds to the error of any difference between the runs, and can by itself fail a check.", "Two nearby atoms of unlike elements, from among Co, Ga and Mn, were exchanged in an antiferromagnetic supercell of 64 atoms that repeats every 10.2 Å, and all atoms were relaxed in the fixed cell.", "An element's sites are numbered in the order in which the structure lists them.", "The remaining notes are on the crystal's structure and ground state.", "r²SCAN puts the magnetic metals Cr, Fe and Co too low in energy beside many of their compounds, so one that has been made can seem unstable, most of all where that element is among its competing phases.", "r²SCAN can give a metal moments that are too large, or that the real one lacks, and can choose the wrong order.", "r²SCAN's large moments on Mn made several metals' volumes over 5% too large in our tests."], "caution": "The crystal's structure or ground state is in some doubt; see the notes after the results.", "values": {"energy_to_exchange_two_nearby_atoms_eV": 0.51}, "structure": {"cell": {"a": 3.13, "b": 4.135, "c": 8.097}, "sites": [["Mn", "2a", 0, 0, 0], ["Mn", "2b", 0, 0.5, 0.2464], ["Co", "2a", 0, 0, 0.5007], ["Ga", "2b", 0, 0.5, 0.759]], "relaxed_in": "r²SCAN", "starting_structure": "a calculated one from the Materials Project"}, "ground_state": {"method": "r²SCAN", "program": "dft", "energy_above_hull_meV_per_atom": 40, "magnetic_order": "antiferromagnetic", "kind_of_order_is_decided_in_this_method": false}, "notes_on_the_results": {"notes": ["The cheapest pair is Co–Ga (2.51 Å), whose exchange takes 0.51 eV.", "The mean distance to the atoms that were nearest to each site goes from 2.56 to 2.59 Å with Ga on Co's site (6 Mn, 1 Co and 1 Ga, which end at 2.45 to 2.66 Å) and from 2.58 to 2.53 Å with Co on Ga's site (6 Mn, 1 Ga and 1 Co).", "The exchanged atoms' moments: Co +1.8 μB, against −1.7 on its own site. Each is counted in a sphere whose size follows the atom's shortest bond, so part of a change can come from that. It has a net moment of 2.97 μB.", "A learned potential (PET-OMat) gave DFT its first guesses, and found no other low minimum by pushing the atoms around this pair, leaving aside any in which it goes back. Also relaxed: Ga–Mn2 (2.59 Å), 0.17 eV higher; Ga–Mn1 (2.62 Å), 0.18 eV higher; Co–Mn2 (2.53 Å), 0.21 eV higher; Ga–Mn1 (2.84 Å), 0.21 eV higher; Co–Mn1 (2.59 Å), 0.79 eV higher. That comparison is only on the relaxation's coarser k-points.", "The remaining notes are on the crystal's structure and ground state.", "The crystal's relaxation began in space group F-43m with 4 atoms in the primitive cell, and didn't keep that symmetry.", "The crystal lies 40 meV per atom above another structure of this formula, one from our own calculations in space group Cmcm.", "The magnetic order is undecided, since the order that was lowest in rougher runs has no final run on this structure.", "The pattern of the opposed spins is in doubt, since the order that was lowest in rougher runs seems to lack a change of structure by which the ground state gained.", "Against the structure on which the magnetic orders were first compared, the lowest one's relaxation strains the crystal by up to 35.4% and shifts atoms by up to 0.05 Å."]}, "run_times": {"this_property": ["The learned potential PET-OMat, relaxations of a supercell with an antisite pair (64 atoms, 6 defect positions): 34 s on 16 vCPUs (AMD EPYC).", "r²SCAN relaxation in a fixed cell, 5 runs (64 atoms, 3×3×3 k-mesh, spin-polarised): from 2.0 min (4 steps) to 4.1 min (5 steps) on 16 vCPUs, summing to 15 min.", "r²SCAN relaxation in a fixed cell, 4 runs (64 atoms, 3×3×3 k-mesh, spin-polarised): from 7 s (4 steps) to 11 s (6 steps) on one H100 GPU, summing to 37 s.", "r²SCAN single point, with its SCF unconverged (64 atoms, 3×3×3 k-mesh, spin-polarised): 23 min on 16 vCPUs (AMD EPYC).", "r²SCAN single point, 2 runs (64 atoms, 3×3×3 k-mesh, spin-polarised): 3.3 to 4.2 min each on one H100 GPU.", "r²SCAN single point, 3 runs (64 atoms, 3×3×3 k-mesh, spin-polarised): 5 to 7 s each on one H100 GPU, summing to 18 s.", "r²SCAN single point, 4 runs (spin-polarised): from 36 s (8 atoms, 216 k-points) to 6.2 min (64 atoms, 3×3×3 k-mesh) on 4 vCPUs (Intel Xeon), summing to 15 min.", "r²SCAN single point, 2 runs (64 atoms, spin-polarised): 3.5 min (3×3×3 k-mesh) and 7.8 min (192 k-points) on 16 vCPUs.", "r²SCAN relaxation in a fixed cell, with its SCF unconverged (64 atoms, 3×3×3 k-mesh, spin-polarised): 88 s on one H100 GPU.", "r²SCAN relaxation in a fixed cell (64 atoms, 3×3×3 k-mesh, spin-polarised, 5 steps): 63 min on 32 vCPUs (AMD EPYC).", "Together these used 48 vCPU-hours and 9.9 min of an H100.", "Its runs, timed or not, include those on the perfect crystal."]}}